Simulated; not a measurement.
{"formula": "V6WCr", "space_group": "Cmmm", "property": "plasma frequency and Fermi velocity", "method": {"name": "r²SCAN", "program": "The DFT code and BoltzTraP2 26.3.1", "known_error": "In our tests on 28 metals, its plasma frequencies missed the measured ones by 13% in the median and were mostly too high, most of all in the magnets Fe and FeSn, at 1.7 and 2.6 times the measured."}, "notes": ["BoltzTraP2 interpolated the bands from 2944 irreducible k-points. The sums over the Fermi surface are at 300 K, without spin–orbit coupling. The plasma frequency is Drude's, unscreened. All electrons are taken to have one mean free path λ, which isn't calculated. Correlations that make electrons heavier are left out.", "These are the figures of the magnetic order that is given, and can change much with that order.", "The remaining notes are on the crystal's structure and ground state.", "r²SCAN puts the magnetic metals Cr, Fe and Co too low in energy beside many of their compounds, so one that has been made can seem unstable, most of all where that element is among its competing phases.", "r²SCAN can give a metal moments that are too large, or that the real one lacks, and can choose the wrong order."], "structure": {"cell": {"a": 5.993, "b": 8.537, "c": 4.204}, "sites": [["V", "4e", 0.25, 0.25, 0], ["V", "4h", 0.2552, 0, 0.5], ["V", "4j", 0, 0.2524, 0.5], ["W", "2a", 0, 0, 0], ["Cr", "2b", 0.5, 0, 0]], "relaxed_in": "r²SCAN", "starting_structure": "a calculated one from the Alexandria database"}, "values": {"plasma_frequency_eV": 4.89, "rms_fermi_velocity_1e5_m_per_s": 3.15, "resistivity_times_mean_free_path_1e-16_ohm_m2": 7.11, "lowest_plasma_frequency_eV": 3.54, "highest_plasma_frequency_eV": 6.29, "resistivity_times_mean_free_path_along_best_axis_1e-16_ohm_m2": 4.51, "resistivity_times_mean_free_path_along_worst_axis_1e-16_ohm_m2": 11.8}, "ground_state": {"method": "r²SCAN", "program": "dft", "energy_above_hull_meV_per_atom": 34, "magnetic_order": "antiferromagnetic"}, "notes_on_the_results": {"notes": ["The plasma frequency is 6.29 eV along a, 4.43 along c and 3.54 along b, with a root mean square of 4.89. On their own k-mesh, these sums have 1.24 states per eV and atom at the Fermi level.", "The resistivity times λ is 4.51 × 10⁻¹⁶ Ω m² along a, 8.64 along c and 11.8 along b, with a harmonic mean of 7.11."]}, "run_times": {"this_property": ["r²SCAN single point with band energies, 17 runs (16 atoms, 432 k-points, spin-polarised): from 53 s (bands at 69 k-points) to 92 s (bands at 320 k-points) on 16 vCPUs (AMD EPYC), summing to 20 min.", "BoltzTraP2, band interpolation and Boltzmann transport, 5 runs (16 atoms, 36 bands): from 8 s (69 irreducible k-points) to 66 s (2,944 irreducible k-points) on 4 vCPUs (AMD EPYC), summing to 1.8 min.", "Together these used 5.6 vCPU-hours."]}}